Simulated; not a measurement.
{"formula": "Ca2VO4Cl", "space_group": "Pbcm", "property": "band gap under pressure", "method": {"name": "r²SCAN, from cells of slightly less and more volume with the shape and atoms relaxed, at 0 K", "program": "dft", "known_error": "In our tests of r²SCAN on nine mostly stiff crystals without moments, the gap's dE/d ln V was on average 1.0 eV from the measured one and its dE/dP 7 meV per GPa, though a soft crystal's error per GPa can be many times that."}, "notes": ["The remaining notes are on the crystal's structure and ground state.", "In our tests on thirteen oxides of pentavalent V, the gap in r²SCAN was from 13% narrower than the measured one to 30% wider, and more often wider."], "caution": "Some of these results are doubtful; see the notes after them.", "values": {"gap_slope_with_pressure_meV_per_GPa": 3.5, "gap_slope_with_log_volume_eV": -0.22, "least_direct_gap_slope_with_log_volume_eV": 0.05, "hydrostatic_bulk_modulus_GPa": 62.8}, "structure": {"cell": {"a": 6.291, "b": 7.13, "c": 11.036}, "sites": [["Ca", "4c", 0.1207, 0.25, 0], ["Ca", "4d", 0.3603, 0.528, 0.25], ["V", "4c", 0.6258, 0.25, 0], ["O", "8e", 0.2107, 0.5651, 0.0286], ["O", "8e", 0.464, 0.231, 0.624], ["Cl", "4d", 0.0146, 0.808, 0.25]], "relaxed_in": "r²SCAN", "starting_structure": "a measured one from the Crystallography Open Database"}, "ground_state": {"method": "r²SCAN", "program": "dft", "energy_above_hull_meV_per_atom": 0, "band_gap_eV": 3.85, "magnetic_order": "none"}, "notes_on_the_results": {"notes": ["With 2% less and more volume (steps of 0.02 in ln V), and the shape and atoms relaxed, the pressure changes by +1.31 and −1.21 GPa, which is a bulk modulus of 62.8 GPa. Each 1% of volume changes a by 0.47%, b by 0.18% and c by 0.35%.", "The r²SCAN gap changes by +3 meV when squeezed and by −6 meV when stretched, so dE/d ln V is −0.22 eV and dE/dP is 3.5 meV per GPa. The two sides differ, so that slope is rough.", "The least direct gap changes by +3 meV when squeezed and by +5 meV when stretched, so its dE/d ln V is 0.05 eV and its dE/dP is −0.9 meV per GPa. The two sides differ, so that slope is rough.", "A slope of under 1 eV in the volume is within the method's error, so even its sign is unsure."]}, "run_times": {"this_property": ["r²SCAN relaxation in a fixed cell, 6 runs (32 atoms, 72 k-points): from 15 s (1 step) to 42 s (5 steps) on 16 vCPUs (AMD EPYC), summing to 2.9 min.", "r²SCAN single point with band energies, 3 runs (32 atoms): from 14 s (24 k-points, bands at 34 k-points) to 16 s (24 k-points, bands at 35 k-points) on 16 vCPUs (AMD EPYC), summing to 45 s.", "Together these used 58 vCPU-minutes."]}}